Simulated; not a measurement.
{"formula": "Sc2PtAuGe2", "space_group": "P3m1", "property": "Bader charges", "method": {"name": "r²SCAN, with Bader's analysis of the density", "program": "our DFT code", "known_error": "In our tests on over 100 crystals, our DFT code's and VASP's mean charges of an element differed by 0.01 e in the median, and by about 0.3 e at most, in perchlorates, where our DFT code's match a calculation with all the electrons."}, "notes": ["A Bader charge is not an oxidation state: in a salt it's usually smaller, and in an alloy it also counts how the atoms share the space.", "Our own script averages the atoms' charges, and gives any maximum of the density on a bond between two like atoms of a non-metal or metalloid to those atoms.", "Electrons between the atoms, as in an electride, count as an atom's unless the density has a maximum there.", "The values leave out spin–orbit coupling."], "structure": {"cell": {"a": 4.28, "c": 6.838}, "sites": [["Sc", "1a", 0, 0, 0], ["Sc", "1a", 0, 0, 0.4824], ["Pt", "1b", "1/3", "2/3", 0.189], ["Au", "1c", "2/3", "1/3", 0.6895], ["Ge", "1b", "1/3", "2/3", 0.7967], ["Ge", "1c", "2/3", "1/3", 0.2763]], "relaxed_in": "r²SCAN", "starting_structure": "a calculated one from the Open Quantum Materials Database"}, "values": {"mean_charges_e": {"Sc": 1.64, "Pt": -1.54, "Au": -1.24, "Ge": -0.25}, "mean_basin_volumes_Å3": {"Sc": 11.0, "Pt": 24.9, "Au": 25.0, "Ge": 18.3}}, "ground_state": {"method": "r²SCAN", "program": "our DFT code", "energy_above_hull_meV_per_atom": 2, "magnetic_order": "none"}, "run_times": {"this_property": ["Our DFT code, r²SCAN single point with Bader charges (6 atoms, 972 k-points): 28 s on 4 vCPUs (AMD EPYC)."]}}